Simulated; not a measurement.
{"formula": "Mg4Cu3", "space_group": "I4/mmm", "property": "orbital make-up of the electronic states", "method": {"name": "r²SCAN, with Löwdin's projections of the states", "program": "our DFT code", "known_error": "In our tests on 61 crystals, our DFT code and VASP agreed within 0.05 eV on a centre and 1 point on a share nine times in ten, but another choice of orbitals often changes a share by 10 to 60% of itself, and typically moves a centre by 0.1 eV, or by 0.3 for an early metal's d and 0.7 for a metal's p."}, "notes": ["Our DFT code projects the states on free atoms' orbitals, made orthogonal by Löwdin's method, and our own script averages over energy, so counts and shares are approximate.", "A shell's centre is the mean energy of the middle 80% of its filled states, over all its element's atoms, and its marks are the means around their 10% and 90% points. Its count includes its share of the bonds, so a formally empty shell has one too.", "Energies are from the Fermi level, and states are counted down to −12 eV. A shell may have gaps between its marks, so its centre is a mean and needn't be a level. Weight in a distant band can pull a mark far out, and the centre too.", "Densities of states are of both spins, and are converged to about 5%, except beside narrow peaks and in dips. Those at the Fermi level are averaged over about 0.1 eV, so beside a steep edge they take in its tail."], "caution": "Some of these results are doubtful; see the notes after them.", "values": {"filled_shells": {"Cu 3d": {"electrons_per_atom": 9.8, "centre_eV": -3.16, "lower_mark_eV": -4.0, "upper_mark_eV": -2.2}}, "states_at_the_fermi_level_per_eV_per_atom": 0.28, "mean_states_per_eV_per_atom_in_ranges_from_the_fermi_level": {"−1.5 to 0 eV": 0.35, "−0.3 to 0 eV": 0.3, "0 to 0.3 eV": 0.25, "0 to 1.5 eV": 0.28}, "shares_at_the_fermi_level_percent": {"Cu 3d": 9, "the rest": 91}, "states_at_the_fermi_level_per_eV_per_atom_of_its_element": {"Cu 3d": 0.056}}, "structure": {"cell": {"a": 3.112, "c": 23.974}, "sites": [["Mg", "4e", 0, 0, 0.1601], ["Mg", "4e", 0, 0, 0.4354], ["Cu", "2a", 0, 0, 0], ["Cu", "4e", 0, 0, 0.2745]], "relaxed_in": "r²SCAN", "starting_structure": "a calculated one from the Alexandria database"}, "ground_state": {"method": "r²SCAN", "program": "our DFT code", "energy_above_hull_meV_per_atom": 68, "magnetic_order": "none"}, "notes_on_the_results": {"notes": ["Within 1.5 eV of the Fermi level the density of states, per eV and atom and averaged over about 0.1 eV, is highest (0.40) at the lower end of that range. Within 1.5 eV of the Fermi level it is lowest (0.24) at +0.35 eV.", "The rest of the states lies in shells that aren't named, such as most elements' outer s, or in no orbital, as between the atoms. At the Fermi level it is so large that the named shells are a poor description. Most metals' empty p shells aren't projected on, so their neighbours' counts and shares take in part of that weight."]}, "run_times": {"this_property": ["Our DFT code, r²SCAN single point with density of states (7 atoms, 12×12×12 k-mesh, 21×21×21 k-mesh for the density of states): 31 s on 16 vCPUs (Intel Xeon)."]}}